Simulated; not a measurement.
{"material": "Ti₃AlC₂ on AlGaAs₂(001)", "family": "metallic compounds on III–V and II–VI semiconductors", "design": {"semiconductor": "AlGaAs2", "face": "(001)", "contact": "Ti3AlC2"}, "name": "Ti₃AlC₂ on AlGaAs₂(001)", "semiconductor": "AlGaAs2", "semiconductor_face": "(001)", "contact": "Ti3AlC2", "contact_structure": "MAX phase", "contact_space_group": "P6_3/mmc", "spin": "none, so any magnetic order is left out", "terminating_element": null, "segregated_element": null, "method": "Periodic cells of alternating semiconductor and contact, each with two interfaces and its own orientation of the contact, which takes the strain. The learned potential PET-MAD chose each cell's endings and arrangement. Our DFT code then relaxed all but the semiconductor's middle in r²SCAN (PAW, 480 eV). A barrier joins r²SCAN's Fermi level to the bulk's HSE06 band edges through the electrostatic potential in that middle, with spin–orbit coupling in the valence edge. It and the interface energy are means of the cell's two interfaces. The interface energy is against the bulk semiconductor and the strained contact, whose strain energy is the learned potential's, at the chemical potentials given, which are in the middle of any range that is left free, and against the pure element for any added atoms. That with no reservoir has each cell at the potentials that favour it least, of those that the two crystals allow with the difference between the two mixed elements held as given. A relaxation has settled once its forces are under 0.12 eV/Å and the next step promises under 0.03 eV, or once they are under 0.35 eV/Å and two steps have gained under 0.03 eV.", "check_against_measurements": {"summary": "This method failed its comparison with measurements on such contacts. Against 47 published barriers of cleanly laid contacts on III–V crystals, nearly all pure metals and two on an antimony-covered face, it was 0.30 eV off (root mean square), and 0.19 eV too low on average. The difference between two contacts on one crystal was 0.22 eV off, which is worse than the 0.17 eV of predicting none, though the difference between two semiconductors under one metal did beat that. These compounds, the ordered alloys and interface energies are unchecked. So these values are this method's, and aren't known to be a real contact's.", "properties": {}}, "notes": ["arsenic's chemical potential is against its layers as r²SCAN relaxed them, which lie much further apart than in grey arsenic", "every interface is clean and at 0 K; the search lets the outer 3 to 4 Å of each crystal mix, which for a reactive metal can take up most or all of the contact, as that may be only 11 Å thick", "the search is short and can miss the lowest arrangement, and the barriers have no image lowering or band bending", "the k-mesh is shifted to leave out the zone's centre, so states at a band's very edge aren't sampled; a negative barrier means that the Fermi level lies in the band, and its size is rough", "VASP supplied the band edges' small steps from the k-mesh to the true extrema, and the spin–orbit shift", "the two mixed elements' chemical potentials differ as the energies of formation of AlAs and GaAs do, or as nearly as the contact allows", "AlGaAs₂ is an ordered crystal, which stands for the alloy with equal parts", "a parent compound's calculated gap is 0.2 to 0.4 eV too narrow, so this crystal's is probably narrower than the real alloy's"], "caution": "Some of these results are doubtful; see the notes after them.", "electron_barrier_eV": 0.72, "hole_barrier_eV": 1.02, "hse06_band_gap_eV": 1.74, "interface_energy_J_per_m2": 0.1, "interface_energy_with_no_reservoir_J_per_m2": 0.76, "values_are": "means over the cells", "cells_without_a_result": 0, "barrier_standard_error_eV": 0.1, "barrier_standard_error_is": "from the 0.14 eV by which such a contact's cells usually scatter", "chemical_potentials_against_the_elements_eV": {"Al": -0.79, "Ga": -0.45, "As": -0.45, "Ti": -0.8, "C": -1.19}, "cells": [{"contact_face": "(0001)", "contact_strains_percent": [2.9, -4.0], "area_angstrom2": 96.7, "formula": "C48Al36As55Ga24Ti72", "electron_barrier_eV": 0.8, "hole_barrier_eV": 0.93, "interface_energy_J_per_m2": 0.21, "rough_electron_barriers_at_the_semiconductors_upper_and_lower_faces_from_the_field_in_its_middle_eV": [0.88, 0.73], "k_mesh": [4, 4, 1], "largest_force_eV_per_angstrom": 0.056, "relaxation_settled": true, "thickest_mixed_layer_angstrom": 0.0, "contact_atoms": 132, "contact_atoms_over_3.6_angstrom_from_the_semiconductors": 86, "structure_from_the_learned_potential": {"lattice_angstrom": [[4.015, 8.029, 0.0], [-8.029, 8.029, 0.0], [-1.906, 4.054, 40.898]], "species": ["Ti", "Ti", "Ti", "Ti", "Ti", "Ti", "Ti", "Ti", "Ti", "Ti", "Ti", "Ti", "C", "C", "C", "C", "C", "C", "C", "C", "C", "C", "C", "C", "Ti", "Ti", "Ti", "Ti", "Ti", "Ti", "Ti", "Ti", "Ti", "Ti", "Ti", "Ti", "As", "As", "As", "As", "As", "As", "As", "Al", "Al", "Al", "Al", "Al", "Al", "As", "As", "As", "As", "As", "As", "Ga", "Ga", "Ga", "Ga", "Ga", "Ga", "As", "As", "As", "As", "As", "As", "Al", "Al", "Al", "Al", "Al", "Al", "As", "As", "As", "As", "As", "As", "Ga", "Ga", "Ga", "Ga", "Ga", "Ga", "As", "As", "As", "As", "As", "As", "Al", "Al", "Al", "Al", "Al", "Al", "As", "As", "As", "As", "As", "As", "Ga", "Ga", "Ga", "Ga", "Ga", "Ga", "As", "As", "As", "As", "As", "As", "Al", "Al", "Al", "Al", "Al", "Al", "As", "As", "As", "As", "As", "As", "Ga", "Ga", "Ga", "Ga", "Ga", "Ga", "As", "As", "As", "As", "As", "As", "Ti", "Ti", "Ti", "Ti", "Ti", "Ti", "Ti", "Ti", "Ti", "Ti", "Ti", "Ti", "C", "C", "C", "C", "C", "C", "C", "C", "C", "C", "C", "C", "Ti", "Ti", "Ti", "Ti", "Ti", "Ti", "Ti", "Ti", "Ti", "Ti", "Ti", "Ti", "C", "C", "C", "C", "C", "C", "C", "C", "C", "C", "C", "C", "Ti", "Ti", "Ti", "Ti", "Ti", "Ti", "Ti", "Ti", "Ti", "Ti", "Ti", "Ti", "Al", "Al", "Al", "Al", "Al", "Al", "Al", "Al", "Al", "Al", "Al", "Al", "Ti", "Ti", "Ti", "Ti", "Ti", "Ti", "Ti", "Ti", "Ti", "Ti", "Ti", "Ti", "C", "C", "C", "C", "C", "C", "C", "C", "C", "C", "C", "C"], "cartesian_positions_angstrom": [[-0.539, 1.775, -15.835], [-5.547, 9.77, -15.832], [0.462, 9.798, -15.817], [-4.217, 12.473, -15.824], [2.143, 7.103, -15.82], [0.801, 4.451, -15.81], [-6.897, 7.096, -15.814], [-1.208, 12.469, -15.803], [-2.555, 9.77, -15.807], [-0.864, 7.088, -15.795], [-2.212, 4.447, -15.787], [-3.885, 7.092, -15.789], [0.916, 2.655, -14.536], [-5.435, 7.986, -14.529], [3.604, 8.019, -14.52], [-2.416, 7.981, -14.512], [-4.103, 10.613, -14.517], [-2.105, 2.689, -14.499], [0.595, 7.99, -14.496], [-1.106, 10.67, -14.497], [-2.77, 13.37, -14.484], [2.27, 5.356, -14.479], [-0.739, 5.345, -14.434], [-3.77, 5.339, -14.431], [2.063, 8.922, -13.515], [-6.968, 8.912, -13.495], [-5.621, 11.582, -13.493], [-0.964, 8.887, -13.469], [-2.694, 11.589, -13.47], [-0.611, 3.583, -13.418], [0.334, 11.614, -13.404], [-5.343, 6.221, -13.378], [0.773, 6.236, -13.362], [-3.976, 8.819, -13.365], [-4.312, 14.299, -13.363], [-2.28, 6.221, -13.352], [-4.194, 12.42, -11.47], [-5.895, 7.975, -11.397], [-2.146, 8.05, -11.375], [2.051, 7.759, -11.376], [1.08, 4.04, -11.341], [-2.149, 4.092, -11.333], [-1.387, 12.155, -11.319], [-6.121, 10.041, -10.03], [1.985, 9.954, -10.027], [-1.956, 10.074, -9.972], [2.052, 5.871, -9.878], [-2.014, 6.088, -9.864], [-5.933, 6.068, -9.849], [-4.044, 10.098, -8.637], [-0.048, 1.942, -8.555], [0.022, 9.988, -8.54], [0.014, 6.037, -8.496], [-3.969, 14.064, -8.472], [-3.971, 6.07, -8.431], [-0.017, 3.992, -7.127], [-4.014, 8.118, -7.104], [-4.006, 12.035, -7.1], [0.02, 12.028, -7.097], [-0.002, 8.015, -7.063], [-4.024, 16.051, -7.058], [-1.998, 12.03, -5.681], [-6.014, 8.046, -5.67], [2.0, 4.005, -5.692], [2.002, 8.029, -5.652], [-1.998, 4.003, -5.671], [-2.018, 8.048, -5.667], [-2.007, 10.037, -4.256], [-6.022, 6.022, -4.256], [-6.022, 10.037, -4.256], [2.007, 6.022, -4.256], [2.007, 10.037, -4.256], [-2.007, 6.022, -4.256], [0.0, 10.037, -2.844], [-4.015, 6.022, -2.844], [-4.015, 10.037, -2.844], [-4.015, 14.051, -2.844], [0.0, 2.007, -2.844], [0.0, 6.022, -2.844], [0.0, 12.044, -1.422], [-4.015, 8.029, -1.422], [-4.015, 12.044, -1.422], [0.0, 0.0, -1.422], [0.0, 4.015, -1.422], [0.0, 8.029, -1.422], [-2.007, 12.044, 0.0], [-6.022, 8.029, 0.0], [2.007, 4.015, 0.0], [2.007, 8.029, 0.0], [-2.007, 4.015, 0.0], [-2.007, 8.029, 0.0], [-2.007, 10.037, 1.411], [-6.022, 6.022, 1.411], [-6.022, 10.037, 1.411], [2.007, 6.022, 1.411], [2.007, 10.037, 1.411], [-2.007, 6.022, 1.411], [0.0, 10.037, 2.822], [-4.015, 6.022, 2.822], [-4.015, 10.037, 2.822], [-4.015, 14.051, 2.822], [0.0, 2.007, 2.822], [0.0, 6.022, 2.822], [0.0, 12.044, 4.245], [-4.015, 8.029, 4.245], [-4.015, 12.044, 4.245], [0.0, 0.0, 4.245], [0.0, 4.015, 4.245], [0.0, 8.029, 4.245], [-1.998, 12.065, 5.703], [-6.015, 8.021, 5.683], [2.014, 3.962, 5.656], [2.01, 8.006, 5.651], [-2.022, 4.101, 5.667], [-2.013, 8.026, 5.676], [-2.003, 2.046, 6.948], [2.01, 5.967, 7.026], [-2.122, 10.03, 7.083], [-5.903, 10.009, 7.122], [-5.999, 6.048, 7.148], [-2.051, 6.075, 7.176], [0.015, 10.007, 8.321], [-0.027, 2.019, 8.354], [-4.048, 13.959, 8.486], [0.031, 5.94, 8.493], [-3.99, 9.735, 8.612], [-4.035, 6.088, 8.713], [3.85, 8.029, 9.688], [0.132, 8.031, 9.707], [-3.98, 11.835, 9.765], [0.004, 11.925, 9.783], [-0.004, 3.909, 9.901], [-4.002, 7.168, 11.017], [-5.963, 11.761, 11.294], [-2.06, 3.915, 11.31], [1.988, 8.224, 11.32], [-1.975, 11.871, 11.32], [-1.519, 8.384, 11.383], [-6.577, 8.303, 11.403], [0.896, 2.227, 13.267], [-4.22, 10.322, 13.276], [-3.877, 4.91, 13.282], [-1.237, 10.256, 13.292], [-2.18, 2.221, 13.291], [0.429, 7.629, 13.305], [3.516, 7.63, 13.317], [-0.904, 4.916, 13.363], [-2.573, 7.57, 13.392], [-2.821, 12.984, 13.398], [-5.503, 7.577, 13.414], [2.147, 4.973, 13.419], [-0.629, 1.361, 14.361], [0.342, 9.38, 14.367], [-2.684, 9.392, 14.384], [-4.322, 12.06, 14.39], [0.686, 4.026, 14.392], [-5.647, 9.404, 14.401], [-1.002, 6.689, 14.426], [2.013, 6.752, 14.427], [-2.323, 4.015, 14.439], [-1.318, 12.052, 14.445], [-2.987, 14.743, 14.462], [-3.994, 6.643, 14.493], [0.228, 11.156, 15.703], [-0.759, 3.122, 15.708], [1.908, 8.494, 15.706], [-2.783, 11.153, 15.721], [-7.122, 8.501, 15.721], [-5.782, 11.159, 15.723], [-1.106, 8.492, 15.722], [0.561, 5.825, 15.725], [-4.112, 8.497, 15.732], [-2.449, 5.791, 15.734], [-4.449, 13.857, 15.741], [-5.445, 5.793, 15.753], [0.453, 7.597, 17.017], [2.124, 4.919, 17.025], [-4.232, 10.268, 17.028], [-2.554, 7.592, 17.032], [-0.881, 4.91, 17.03], [0.79, 2.241, 17.022], [-5.567, 7.594, 17.037], [-3.894, 4.903, 17.045], [-2.222, 2.237, 17.018], [3.465, 7.599, 17.024], [-2.897, 12.94, 17.04], [-1.221, 10.264, 17.023], [0.327, 9.368, 18.101], [1.998, 6.696, 18.106], [-4.364, 12.044, 18.11], [-2.686, 9.367, 18.11], [-1.01, 6.691, 18.107], [0.662, 4.016, 18.105], [-5.696, 9.368, 18.112], [-4.02, 6.692, 18.116], [-2.347, 4.008, 18.11], [-0.678, 1.341, 18.103], [-3.02, 14.723, 18.114], [-1.351, 12.037, 18.115], [-1.139, 8.472, 20.405], [0.537, 5.796, 20.406], [-5.823, 11.144, 20.41], [-4.151, 8.474, 20.411], [-2.475, 5.796, 20.407], [-0.802, 3.114, 20.405], [-7.16, 8.471, 20.41], [-5.49, 5.797, 20.411], [0.198, 11.144, 20.405], [1.873, 8.471, 20.404], [-4.485, 13.825, 20.41], [-2.815, 11.145, 20.41], [0.325, 9.365, 22.7], [2.002, 6.689, 22.705], [-4.356, 12.038, 22.71], [-2.687, 9.369, 22.709], [-1.012, 6.694, 22.701], [0.66, 4.008, 22.7], [-5.696, 9.366, 22.713], [-4.025, 6.697, 22.706], [-2.353, 4.014, 22.699], [-0.676, 1.334, 22.703], [-3.019, 14.72, 22.712], [-1.349, 12.045, 22.706], [0.454, 7.592, 23.781], [2.127, 4.901, 23.779], [-4.231, 10.264, 23.795], [-2.56, 7.6, 23.788], [-0.887, 4.91, 23.771], [0.787, 2.232, 23.787], [-5.57, 7.595, 23.799], [-3.899, 4.917, 23.78], [-2.225, 2.234, 23.779], [3.465, 7.589, 23.789], [-2.892, 12.937, 23.788], [-1.22, 10.268, 23.785]]}, "structure_relaxed_in_r2scan": {"lattice_angstrom": [[4.015, 8.029, 0.0], [-8.029, 8.029, 0.0], [-1.919, 4.041, 40.817]], "species": ["Ti", "Ti", "Ti", "Ti", "Ti", "Ti", "Ti", "Ti", "Ti", "Ti", "Ti", "Ti", "C", "C", "C", "C", "C", "C", "C", "C", "C", "C", "C", "C", "Ti", "Ti", "Ti", "Ti", "Ti", "Ti", "Ti", "Ti", "Ti", "Ti", "Ti", "Ti", "As", "As", "As", "As", "As", "As", "As", "Al", "Al", "Al", "Al", "Al", "Al", "As", "As", "As", "As", "As", "As", "Ga", "Ga", "Ga", "Ga", "Ga", "Ga", "As", "As", "As", "As", "As", "As", "Al", "Al", "Al", "Al", "Al", "Al", "As", "As", "As", "As", "As", "As", "Ga", "Ga", "Ga", "Ga", "Ga", "Ga", "As", "As", "As", "As", "As", "As", "Al", "Al", "Al", "Al", "Al", "Al", "As", "As", "As", "As", "As", "As", "Ga", "Ga", "Ga", "Ga", "Ga", "Ga", "As", "As", "As", "As", "As", "As", "Al", "Al", "Al", "Al", "Al", "Al", "As", "As", "As", "As", "As", "As", "Ga", "Ga", "Ga", "Ga", "Ga", "Ga", "As", "As", "As", "As", "As", "As", "Ti", "Ti", "Ti", "Ti", "Ti", "Ti", "Ti", "Ti", "Ti", "Ti", "Ti", "Ti", "C", "C", "C", "C", "C", "C", "C", "C", "C", "C", "C", "C", "Ti", "Ti", "Ti", "Ti", "Ti", "Ti", "Ti", "Ti", "Ti", "Ti", "Ti", "Ti", "C", "C", "C", "C", "C", "C", "C", "C", "C", "C", "C", "C", "Ti", "Ti", "Ti", "Ti", "Ti", "Ti", "Ti", "Ti", "Ti", "Ti", "Ti", "Ti", "Al", "Al", "Al", "Al", "Al", "Al", "Al", "Al", "Al", "Al", "Al", "Al", "Ti", "Ti", "Ti", "Ti", "Ti", "Ti", "Ti", "Ti", "Ti", "Ti", "Ti", "Ti", "C", "C", "C", "C", "C", "C", "C", "C", "C", "C", "C", "C"], "cartesian_positions_angstrom": [[-0.535, 1.785, -15.795], [-5.541, 9.787, -15.797], [0.475, 9.804, -15.78], [-4.208, 12.481, -15.782], [2.152, 7.118, -15.778], [0.814, 4.454, -15.77], [-6.887, 7.108, -15.779], [-1.197, 12.47, -15.761], [-2.538, 9.783, -15.776], [-0.863, 7.106, -15.76], [-2.203, 4.451, -15.746], [-3.876, 7.102, -15.762], [0.929, 2.664, -14.513], [-5.434, 8.004, -14.51], [3.603, 8.03, -14.487], [-2.416, 8.0, -14.498], [-4.092, 10.63, -14.487], [-2.09, 2.686, -14.485], [0.598, 8.004, -14.474], [-1.096, 10.675, -14.47], [-2.76, 13.37, -14.444], [2.27, 5.352, -14.45], [-0.744, 5.346, -14.394], [-3.766, 5.322, -14.409], [2.062, 8.936, -13.462], [-6.974, 8.931, -13.475], [-5.615, 11.575, -13.469], [-0.957, 8.898, -13.44], [-2.666, 11.579, -13.433], [-0.612, 3.564, -13.391], [0.364, 11.589, -13.374], [-5.324, 6.239, -13.367], [0.77, 6.25, -13.354], [-3.974, 8.838, -13.378], [-4.311, 14.304, -13.35], [-2.3, 6.247, -13.335], [-4.202, 12.39, -11.454], [-5.968, 7.923, -11.39], [-2.138, 8.03, -11.354], [2.036, 7.691, -11.361], [1.102, 4.013, -11.315], [-2.095, 4.147, -11.332], [-1.32, 12.151, -11.31], [-6.158, 9.999, -10.04], [1.97, 9.926, -10.124], [-1.96, 10.083, -10.014], [2.05, 5.84, -9.858], [-2.007, 6.098, -9.846], [-5.934, 6.033, -9.848], [-4.055, 10.095, -8.656], [-0.087, 1.942, -8.567], [0.024, 9.996, -8.57], [0.022, 6.027, -8.468], [-3.972, 14.046, -8.454], [-3.977, 6.063, -8.417], [-0.031, 3.973, -7.123], [-4.012, 8.122, -7.108], [-4.012, 12.02, -7.092], [0.018, 12.012, -7.105], [0.002, 8.033, -7.074], [-4.028, 16.052, -7.063], [-1.998, 12.026, -5.681], [-6.016, 8.049, -5.674], [1.992, 4.002, -5.69], [2.0, 8.031, -5.652], [-2.008, 4.001, -5.669], [-2.014, 8.051, -5.672], [-2.007, 10.037, -4.256], [-6.022, 6.022, -4.256], [-6.022, 10.037, -4.256], [2.007, 6.022, -4.256], [2.007, 10.037, -4.256], [-2.007, 6.022, -4.256], [0.0, 10.037, -2.844], [-4.015, 6.022, -2.844], [-4.015, 10.037, -2.844], [-4.015, 14.051, -2.844], [0.0, 2.007, -2.844], [0.0, 6.022, -2.844], [0.0, 12.044, -1.422], [-4.015, 8.029, -1.422], [-4.015, 12.044, -1.422], [0.0, 0.0, -1.422], [0.0, 4.015, -1.422], [0.0, 8.029, -1.422], [-2.007, 12.044, 0.0], [-6.022, 8.029, 0.0], [2.007, 4.015, 0.0], [2.007, 8.029, 0.0], [-2.007, 4.015, 0.0], [-2.007, 8.029, 0.0], [-2.007, 10.037, 1.411], [-6.022, 6.022, 1.411], [-6.022, 10.037, 1.411], [2.007, 6.022, 1.411], [2.007, 10.037, 1.411], [-2.007, 6.022, 1.411], [0.0, 10.037, 2.822], [-4.015, 6.022, 2.822], [-4.015, 10.037, 2.822], [-4.015, 14.051, 2.822], [0.0, 2.007, 2.822], [0.0, 6.022, 2.822], [0.0, 12.044, 4.245], [-4.015, 8.029, 4.245], [-4.015, 12.044, 4.245], [0.0, 0.0, 4.245], [0.0, 4.015, 4.245], [0.0, 8.029, 4.245], [-1.998, 12.079, 5.693], [-6.013, 8.033, 5.682], [2.014, 3.979, 5.653], [2.014, 8.012, 5.643], [-2.021, 4.1, 5.656], [-2.012, 8.03, 5.67], [-1.991, 2.05, 6.946], [2.024, 5.985, 7.036], [-2.12, 10.043, 7.072], [-5.886, 10.03, 7.123], [-5.988, 6.059, 7.154], [-2.05, 6.072, 7.17], [0.018, 10.006, 8.304], [-0.01, 2.045, 8.35], [-4.034, 13.996, 8.5], [0.035, 5.964, 8.485], [-3.972, 9.776, 8.623], [-4.023, 6.093, 8.724], [3.841, 8.073, 9.704], [0.117, 8.049, 9.716], [-3.952, 11.884, 9.801], [0.043, 11.909, 9.775], [0.03, 3.945, 9.902], [-4.032, 7.122, 11.072], [-5.944, 11.773, 11.281], [-2.02, 3.866, 11.304], [1.968, 8.2, 11.318], [-1.902, 11.876, 11.324], [-1.545, 8.394, 11.387], [-6.578, 8.365, 11.416], [0.875, 2.225, 13.296], [-4.244, 10.272, 13.292], [-3.901, 4.895, 13.314], [-1.231, 10.255, 13.332], [-2.213, 2.226, 13.318], [0.426, 7.622, 13.33], [3.502, 7.618, 13.338], [-0.916, 4.919, 13.368], [-2.589, 7.563, 13.398], [-2.844, 12.959, 13.384], [-5.51, 7.555, 13.416], [2.125, 4.974, 13.402], [-0.65, 1.352, 14.361], [0.33, 9.358, 14.393], [-2.685, 9.375, 14.401], [-4.346, 12.032, 14.374], [0.676, 4.028, 14.393], [-5.666, 9.378, 14.417], [-1.02, 6.69, 14.428], [2.009, 6.747, 14.438], [-2.336, 4.015, 14.445], [-1.337, 12.048, 14.451], [-2.993, 14.729, 14.448], [-4.004, 6.63, 14.495], [0.223, 11.146, 15.715], [-0.772, 3.119, 15.706], [1.901, 8.485, 15.707], [-2.789, 11.145, 15.717], [-7.124, 8.486, 15.723], [-5.796, 11.155, 15.713], [-1.118, 8.481, 15.726], [0.556, 5.817, 15.721], [-4.124, 8.478, 15.739], [-2.457, 5.789, 15.734], [-4.462, 13.853, 15.731], [-5.461, 5.79, 15.746], [0.447, 7.589, 17.008], [2.119, 4.916, 17.008], [-4.238, 10.262, 17.013], [-2.565, 7.584, 17.026], [-0.887, 4.906, 17.023], [0.783, 2.238, 17.002], [-5.572, 7.586, 17.029], [-3.9, 4.899, 17.038], [-2.226, 2.232, 17.008], [3.462, 7.59, 17.012], [-2.905, 12.936, 17.028], [-1.227, 10.26, 17.016], [0.325, 9.362, 18.095], [1.994, 6.691, 18.095], [-4.369, 12.037, 18.098], [-2.692, 9.364, 18.102], [-1.014, 6.687, 18.099], [0.661, 4.007, 18.095], [-5.704, 9.366, 18.102], [-4.027, 6.687, 18.114], [-2.349, 4.003, 18.102], [-0.679, 1.335, 18.091], [-3.024, 14.718, 18.106], [-1.355, 12.032, 18.106], [-1.176, 8.451, 20.382], [0.508, 5.77, 20.379], [-5.856, 11.124, 20.384], [-4.193, 8.456, 20.387], [-2.506, 5.77, 20.385], [-0.833, 3.089, 20.382], [-7.198, 8.452, 20.384], [-5.524, 5.771, 20.389], [0.165, 11.123, 20.383], [1.835, 8.45, 20.381], [-4.52, 13.801, 20.383], [-2.849, 11.125, 20.385], [0.322, 9.367, 22.666], [2.0, 6.69, 22.665], [-4.358, 12.035, 22.667], [-2.689, 9.368, 22.677], [-1.012, 6.693, 22.66], [0.66, 4.004, 22.66], [-5.697, 9.364, 22.677], [-4.026, 6.697, 22.668], [-2.355, 4.008, 22.662], [-0.679, 1.333, 22.669], [-3.021, 14.72, 22.673], [-1.35, 12.04, 22.667], [0.453, 7.593, 23.744], [2.124, 4.905, 23.742], [-4.234, 10.264, 23.764], [-2.56, 7.598, 23.752], [-0.889, 4.912, 23.732], [0.785, 2.231, 23.755], [-5.572, 7.593, 23.761], [-3.9, 4.917, 23.743], [-2.226, 2.234, 23.752], [3.463, 7.588, 23.754], [-2.894, 12.94, 23.747], [-1.224, 10.267, 23.76]]}}, {"contact_face": "(0001)", "contact_strains_percent": [6.8, 2.8], "area_angstrom2": 80.6, "formula": "C36Al29As45Ga20Ti54", "electron_barrier_eV": 0.64, "hole_barrier_eV": 1.1, "interface_energy_J_per_m2": -0.01, "rough_electron_barriers_at_the_semiconductors_upper_and_lower_faces_from_the_field_in_its_middle_eV": [0.58, 0.7], "k_mesh": [6, 2, 1], "largest_force_eV_per_angstrom": 0.056, "relaxation_settled": true, "thickest_mixed_layer_angstrom": 0.0, "contact_atoms": 99, "contact_atoms_over_3.6_angstrom_from_the_semiconductors": 67, "structure_from_the_learned_potential": {"lattice_angstrom": [[4.015, 4.015, 0.0], [-12.044, 8.029, 0.0], [2.074, -2.093, 40.346]], "species": ["Ti", "Ti", "Ti", "Ti", "Ti", "Ti", "Ti", "Ti", "Ti", "C", "C", "C", "C", "C", "C", "C", "C", "C", "Ti", "Ti", "Ti", "Ti", "Ti", "Ti", "Ti", "Ti", "Ti", "As", "As", "As", "As", "As", "Al", "Al", "Al", "Al", "Al", "As", "As", "As", "As", "As", "Ga", "Ga", "Ga", "Ga", "Ga", "As", "As", "As", "As", "As", "Al", "Al", "Al", "Al", "Al", "As", "As", "As", "As", "As", "Ga", "Ga", "Ga", "Ga", "Ga", "As", "As", "As", "As", "As", "Al", "Al", "Al", "Al", "Al", "As", "As", "As", "As", "As", "Ga", "Ga", "Ga", "Ga", "Ga", "As", "As", "As", "As", "As", "Al", "Al", "Al", "Al", "Al", "As", "As", "As", "As", "As", "Ga", "Ga", "Ga", "Ga", "Ga", "As", "As", "As", "As", "As", "Ti", "Ti", "Ti", "Ti", "Ti", "Ti", "Ti", "Ti", "Ti", "C", "C", "C", "C", "C", "C", "C", "C", "C", "Ti", "Ti", "Ti", "Ti", "Ti", "Ti", "Ti", "Ti", "Ti", "C", "C", "C", "C", "C", "C", "C", "C", "C", "Ti", "Ti", "Ti", "Ti", "Ti", "Ti", "Ti", "Ti", "Ti", "Al", "Al", "Al", "Al", "Al", "Al", "Al", "Al", "Al", "Ti", "Ti", "Ti", "Ti", "Ti", "Ti", "Ti", "Ti", "Ti", "C", "C", "C", "C", "C", "C", "C", "C", "C"], "cartesian_positions_angstrom": [[-10.615, 9.103, -15.644], [-0.788, 3.284, -15.643], [-7.474, 10.002, -15.642], [-5.251, 7.753, -15.633], [2.338, 4.201, -15.639], [-8.359, 6.856, -15.635], [-3.029, 5.545, -15.63], [0.118, 6.428, -15.633], [-6.142, 4.636, -15.621], [-2.552, 3.74, -14.422], [-10.158, 7.323, -14.411], [-7.014, 8.198, -14.374], [0.559, 4.65, -14.343], [-1.687, 6.876, -14.334], [-9.257, 10.434, -14.325], [-3.922, 9.121, -14.295], [-4.788, 5.968, -14.278], [-0.34, 1.529, -14.279], [-1.263, 5.058, -13.417], [-8.826, 8.611, -13.417], [-5.743, 9.551, -13.363], [1.036, 2.918, -13.362], [-4.318, 4.158, -13.327], [-6.536, 6.441, -13.308], [-7.922, 11.802, -13.316], [-2.122, 1.974, -13.299], [-3.481, 7.395, -13.298], [2.213, 4.06, -11.375], [-2.26, 3.963, -11.362], [-10.149, 8.007, -11.348], [-5.708, 7.97, -11.344], [-5.982, 4.134, -11.34], [-2.038, 6.044, -9.982], [2.014, 2.017, -9.954], [-6.0, 10.019, -9.929], [-2.026, 2.002, -9.898], [-6.008, 6.044, -9.843], [-0.037, 5.997, -8.544], [-8.021, 10.014, -8.546], [0.007, 2.042, -8.54], [-8.035, 6.049, -8.493], [-3.987, 6.024, -8.495], [-8.023, 12.05, -7.132], [-4.009, 3.996, -7.105], [-0.006, 4.017, -7.084], [-4.002, 8.038, -7.083], [-8.036, 8.047, -7.072], [-10.05, 8.031, -5.674], [-1.994, 8.031, -5.672], [-6.017, 8.032, -5.67], [2.019, 4.016, -5.686], [-2.011, 4.008, -5.669], [-6.022, 10.037, -4.256], [-2.007, 6.022, -4.256], [-6.022, 6.022, -4.256], [-10.037, 10.037, -4.256], [-2.007, 2.007, -4.256], [-8.029, 6.022, -2.844], [0.0, 6.022, -2.844], [-4.015, 6.022, -2.844], [-8.029, 10.037, -2.844], [0.0, 2.007, -2.844], [-8.029, 8.029, -1.422], [-4.015, 4.015, -1.422], [-4.015, 8.029, -1.422], [0.0, 0.0, -1.422], [0.0, 4.015, -1.422], [-10.037, 8.029, 0.0], [-2.007, 8.029, 0.0], [-6.022, 8.029, 0.0], [2.007, 4.015, 0.0], [-2.007, 4.015, 0.0], [-6.022, 10.037, 1.411], [-2.007, 6.022, 1.411], [-6.022, 6.022, 1.411], [-10.037, 10.037, 1.411], [-2.007, 2.007, 1.411], [-8.029, 6.022, 2.822], [0.0, 6.022, 2.822], [-4.015, 6.022, 2.822], [-8.029, 10.037, 2.822], [0.0, 2.007, 2.822], [-8.029, 8.029, 4.245], [-4.015, 4.015, 4.245], [-4.015, 8.029, 4.245], [0.0, 0.0, 4.245], [0.0, 4.015, 4.245], [-10.042, 8.019, 5.672], [-2.005, 8.028, 5.674], [-6.02, 8.033, 5.676], [2.008, 4.019, 5.688], [-2.004, 4.0, 5.68], [-1.997, 6.015, 7.067], [2.005, 1.995, 7.07], [-6.013, 6.025, 7.074], [-6.046, 10.036, 7.09], [-2.007, 2.007, 7.115], [-8.032, 6.04, 8.471], [-3.994, 6.006, 8.485], [0.026, 1.994, 8.513], [-8.06, 9.998, 8.522], [-0.024, 6.025, 8.528], [-4.025, 8.034, 9.832], [-8.044, 12.015, 9.896], [-0.006, 4.004, 9.919], [-4.023, 4.026, 9.932], [-8.022, 7.993, 9.953], [-6.098, 4.294, 11.349], [-5.93, 8.064, 11.35], [-2.011, 3.884, 11.366], [-10.089, 7.771, 11.37], [2.034, 4.196, 11.382], [-6.66, 6.54, 13.294], [-8.071, 11.914, 13.302], [-2.253, 2.098, 13.308], [-3.592, 7.499, 13.318], [-5.886, 9.718, 13.324], [0.903, 3.031, 13.357], [-4.512, 4.281, 13.364], [-1.437, 5.218, 13.419], [-9.003, 8.762, 13.416], [-0.485, 1.651, 14.28], [-4.074, 9.247, 14.284], [-4.935, 6.1, 14.298], [0.39, 4.778, 14.328], [-7.182, 8.333, 14.339], [-9.409, 10.58, 14.348], [-1.845, 7.025, 14.388], [-2.723, 3.879, 14.416], [-10.319, 7.47, 14.428], [-5.408, 7.895, 15.621], [-8.512, 6.994, 15.628], [-7.631, 10.139, 15.631], [2.184, 4.33, 15.638], [-3.189, 5.676, 15.638], [-6.306, 4.774, 15.635], [-0.041, 6.564, 15.641], [-0.941, 3.422, 15.642], [-10.777, 9.235, 15.641], [-2.282, 2.09, 16.896], [0.836, 2.987, 16.893], [-4.522, 4.326, 16.9], [-1.394, 5.214, 16.9], [-6.745, 6.554, 16.884], [-3.63, 7.45, 16.889], [-8.976, 8.784, 16.896], [-5.852, 9.671, 16.889], [-8.089, 11.909, 16.9], [0.388, 4.768, 17.917], [-0.502, 1.646, 17.922], [-1.842, 6.998, 17.916], [-2.732, 3.879, 17.92], [-4.074, 9.229, 17.912], [-4.966, 6.108, 17.914], [-10.311, 7.444, 17.915], [-7.194, 8.338, 17.911], [-9.424, 10.564, 17.915], [-0.053, 6.558, 20.177], [-0.946, 3.44, 20.178], [-6.297, 4.773, 20.174], [-3.176, 5.667, 20.176], [-8.524, 7.003, 20.171], [-5.406, 7.897, 20.173], [-10.757, 9.236, 20.174], [-7.635, 10.126, 20.172], [2.176, 4.329, 20.177], [0.39, 4.772, 22.436], [-0.503, 1.655, 22.43], [-1.839, 7.0, 22.435], [-2.733, 3.878, 22.436], [-4.066, 9.232, 22.428], [-4.963, 6.109, 22.431], [-10.314, 7.448, 22.423], [-7.193, 8.339, 22.429], [-9.426, 10.572, 22.431], [-2.291, 2.097, 23.46], [0.836, 2.988, 23.452], [-4.512, 4.32, 23.461], [-1.395, 5.22, 23.465], [-6.748, 6.556, 23.45], [-3.622, 7.443, 23.451], [-8.975, 8.787, 23.455], [-5.857, 9.682, 23.452], [-8.082, 11.906, 23.448]]}, "structure_relaxed_in_r2scan": {"lattice_angstrom": [[4.015, 4.015, 0.0], [-12.044, 8.029, 0.0], [2.082, -2.104, 40.327]], "species": ["Ti", "Ti", "Ti", "Ti", "Ti", "Ti", "Ti", "Ti", "Ti", "C", "C", "C", "C", "C", "C", "C", "C", "C", "Ti", "Ti", "Ti", "Ti", "Ti", "Ti", "Ti", "Ti", "Ti", "As", "As", "As", "As", "As", "Al", "Al", "Al", "Al", "Al", "As", "As", "As", "As", "As", "Ga", "Ga", "Ga", "Ga", "Ga", "As", "As", "As", "As", "As", "Al", "Al", "Al", "Al", "Al", "As", "As", "As", "As", "As", "Ga", "Ga", "Ga", "Ga", "Ga", "As", "As", "As", "As", "As", "Al", "Al", "Al", "Al", "Al", "As", "As", "As", "As", "As", "Ga", "Ga", "Ga", "Ga", "Ga", "As", "As", "As", "As", "As", "Al", "Al", "Al", "Al", "Al", "As", "As", "As", "As", "As", "Ga", "Ga", "Ga", "Ga", "Ga", "As", "As", "As", "As", "As", "Ti", "Ti", "Ti", "Ti", "Ti", "Ti", "Ti", "Ti", "Ti", "C", "C", "C", "C", "C", "C", "C", "C", "C", "Ti", "Ti", "Ti", "Ti", "Ti", "Ti", "Ti", "Ti", "Ti", "C", "C", "C", "C", "C", "C", "C", "C", "C", "Ti", "Ti", "Ti", "Ti", "Ti", "Ti", "Ti", "Ti", "Ti", "Al", "Al", "Al", "Al", "Al", "Al", "Al", "Al", "Al", "Ti", "Ti", "Ti", "Ti", "Ti", "Ti", "Ti", "Ti", "Ti", "C", "C", "C", "C", "C", "C", "C", "C", "C"], "cartesian_positions_angstrom": [[-10.618, 9.11, -15.622], [-0.798, 3.299, -15.628], [-7.477, 10.016, -15.618], [-5.247, 7.771, -15.615], [2.336, 4.208, -15.62], [-8.365, 6.875, -15.62], [-3.035, 5.556, -15.61], [0.113, 6.44, -15.617], [-6.15, 4.65, -15.605], [-2.555, 3.76, -14.417], [-10.153, 7.346, -14.397], [-7.018, 8.221, -14.373], [0.546, 4.653, -14.339], [-1.692, 6.89, -14.336], [-9.276, 10.445, -14.313], [-3.931, 9.127, -14.279], [-4.805, 5.978, -14.266], [-0.355, 1.533, -14.272], [-1.268, 5.066, -13.409], [-8.824, 8.619, -13.402], [-5.747, 9.579, -13.347], [1.023, 2.924, -13.347], [-4.339, 4.154, -13.327], [-6.551, 6.466, -13.32], [-7.938, 11.801, -13.316], [-2.144, 1.986, -13.32], [-3.481, 7.396, -13.302], [2.206, 4.048, -11.362], [-2.236, 3.949, -11.351], [-10.141, 7.981, -11.338], [-5.731, 7.955, -11.336], [-5.983, 4.092, -11.321], [-2.031, 6.025, -9.972], [2.022, 1.998, -9.956], [-6.004, 9.992, -9.941], [-2.026, 1.99, -9.9], [-6.007, 6.023, -9.856], [-0.031, 5.991, -8.522], [-8.02, 10.004, -8.532], [0.011, 2.029, -8.529], [-8.037, 6.04, -8.492], [-3.99, 6.018, -8.484], [-8.021, 12.04, -7.131], [-4.007, 3.994, -7.1], [-0.003, 4.008, -7.08], [-4.005, 8.034, -7.084], [-8.037, 8.034, -7.072], [-10.05, 8.031, -5.669], [-1.998, 8.03, -5.667], [-6.019, 8.031, -5.666], [2.02, 4.014, -5.68], [-2.009, 4.007, -5.664], [-6.022, 10.037, -4.256], [-2.007, 6.022, -4.256], [-6.022, 6.022, -4.256], [-10.037, 10.037, -4.256], [-2.007, 2.007, -4.256], [-8.029, 6.022, -2.844], [0.0, 6.022, -2.844], [-4.015, 6.022, -2.844], [-8.029, 10.037, -2.844], [0.0, 2.007, -2.844], [-8.029, 8.029, -1.422], [-4.015, 4.015, -1.422], [-4.015, 8.029, -1.422], [0.0, 0.0, -1.422], [0.0, 4.015, -1.422], [-10.037, 8.029, 0.0], [-2.007, 8.029, 0.0], [-6.022, 8.029, 0.0], [2.007, 4.015, 0.0], [-2.007, 4.015, 0.0], [-6.022, 10.037, 1.411], [-2.007, 6.022, 1.411], [-6.022, 6.022, 1.411], [-10.037, 10.037, 1.411], [-2.007, 2.007, 1.411], [-8.029, 6.022, 2.822], [0.0, 6.022, 2.822], [-4.015, 6.022, 2.822], [-8.029, 10.037, 2.822], [0.0, 2.007, 2.822], [-8.029, 8.029, 4.245], [-4.015, 4.015, 4.245], [-4.015, 8.029, 4.245], [0.0, 0.0, 4.245], [0.0, 4.015, 4.245], [-10.044, 8.022, 5.661], [-2.007, 8.028, 5.666], [-6.023, 8.034, 5.667], [2.005, 4.023, 5.676], [-2.006, 4.001, 5.668], [-2.005, 6.012, 7.069], [1.996, 1.999, 7.069], [-6.019, 6.024, 7.077], [-6.05, 10.039, 7.091], [-2.014, 2.01, 7.118], [-8.039, 6.035, 8.468], [-4.002, 6.005, 8.486], [0.018, 2.0, 8.511], [-8.069, 10.007, 8.51], [-0.032, 6.028, 8.521], [-4.04, 8.034, 9.851], [-8.056, 12.019, 9.906], [-0.021, 4.013, 9.936], [-4.049, 4.024, 9.946], [-8.034, 8.0, 9.954], [-6.109, 4.296, 11.347], [-5.965, 8.074, 11.335], [-2.043, 3.907, 11.355], [-10.105, 7.772, 11.367], [2.023, 4.228, 11.375], [-6.663, 6.544, 13.312], [-8.057, 11.899, 13.336], [-2.255, 2.088, 13.324], [-3.574, 7.486, 13.337], [-5.887, 9.704, 13.336], [0.91, 3.018, 13.355], [-4.491, 4.28, 13.365], [-1.428, 5.219, 13.417], [-8.994, 8.76, 13.418], [-0.484, 1.642, 14.286], [-4.068, 9.236, 14.28], [-4.934, 6.097, 14.294], [0.398, 4.766, 14.323], [-7.17, 8.336, 14.344], [-9.408, 10.574, 14.349], [-1.827, 7.025, 14.392], [-2.704, 3.888, 14.406], [-10.302, 7.474, 14.428], [-5.395, 7.894, 15.616], [-8.509, 6.992, 15.622], [-7.621, 10.141, 15.631], [2.19, 4.333, 15.631], [-3.172, 5.676, 15.637], [-6.293, 4.781, 15.632], [-0.032, 6.565, 15.632], [-0.937, 3.422, 15.633], [-10.761, 9.232, 15.642], [-2.281, 2.089, 16.902], [0.836, 2.982, 16.901], [-4.516, 4.326, 16.909], [-1.388, 5.214, 16.913], [-6.744, 6.55, 16.888], [-3.626, 7.445, 16.895], [-8.971, 8.782, 16.913], [-5.848, 9.67, 16.898], [-8.086, 11.905, 16.906], [0.395, 4.764, 17.927], [-0.5, 1.645, 17.935], [-1.838, 7.002, 17.926], [-2.729, 3.875, 17.926], [-4.066, 9.225, 17.925], [-4.964, 6.112, 17.927], [-10.312, 7.439, 17.926], [-7.187, 8.332, 17.918], [-9.424, 10.57, 17.929], [-0.033, 6.566, 20.17], [-0.932, 3.452, 20.174], [-6.281, 4.782, 20.174], [-3.156, 5.674, 20.17], [-8.506, 7.009, 20.166], [-5.391, 7.911, 20.171], [-10.742, 9.241, 20.172], [-7.615, 10.132, 20.166], [2.189, 4.341, 20.176], [0.386, 4.773, 22.421], [-0.507, 1.647, 22.414], [-1.833, 6.994, 22.415], [-2.736, 3.88, 22.417], [-4.07, 9.229, 22.415], [-4.958, 6.106, 22.417], [-10.314, 7.444, 22.406], [-7.196, 8.34, 22.412], [-9.42, 10.564, 22.412], [-2.292, 2.096, 23.441], [0.837, 2.988, 23.425], [-4.515, 4.32, 23.446], [-1.396, 5.215, 23.454], [-6.746, 6.557, 23.427], [-3.62, 7.444, 23.432], [-8.979, 8.78, 23.438], [-5.858, 9.677, 23.439], [-8.084, 11.903, 23.434]]}}], "notes_on_the_results": {"notes": ["a negative interface energy may mean that the two crystals gain by reacting, or may come from where a free chemical potential was put in its range. The barrier is that of the arrangements found, and another search could give a different one", "the search could add or remove atoms at the chemical potentials given, as if from a reservoir, and the interface energy includes what that gained; had the two crystals been their only source, with pure elements left over or the alloy's proportions shifted, the same cells would give 0.76 J/m², or less if those elements reacted in turn", "along (001) this ordered alloy is a stack of pure planes, and the search tried only three of each face's four endings, so which parent compound's layer meets the contact, and a surplus of up to a plane, may come from that limit or from only a slight preference"]}, "run_times": ["structure search with the learned potential PET-MAD, 3 runs (184 to 287 atoms): 817 to 1,865 s each on 16 vCPUs (AMD EPYC, Intel Xeon).", "r²SCAN relaxation in our DFT code (235 atoms): 332 s on 60 vCPUs (AMD EPYC).", "r²SCAN single point in our DFT code (235 atoms): 810 s on 60 vCPUs (AMD EPYC).", "r²SCAN relaxation in our DFT code (184 atoms): 239 s on 16 vCPUs (AMD EPYC).", "r²SCAN single point in our DFT code (184 atoms): 140 s on 60 vCPUs (AMD EPYC)."]}